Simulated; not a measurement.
{"formula": "BaLuAgSe2S", "space_group": "Cmcm", "property": "spin–orbit splittings at the band edges", "method": {"name": "r²SCAN with spin–orbit coupling", "program": "dft", "known_error": "In our tests on 11 semiconductors with no atom heavier than tellurium, r²SCAN's split-off energies were typically 5% under the measured ones (in Carrier and Wei, arXiv:cond-mat/0403409), while its gaps are usually too narrow, and its spin splittings have had only one test against measurement (Sakano et al., arXiv:1205.3005)."}, "notes": ["The bands, and so the gap, were made self-consistent with spin–orbit coupling, with no atom moved.", "The crystal has an inversion, which with time reversal keeps every level twofold, so no band's spins are split.", "Coordinates of k are in the reciprocal axes of the conventional cell.", "The remaining notes are on the crystal's structure and ground state.", "r²SCAN+rVV10 puts Cu's and Ag's filled d levels too high, so such a compound's gap is typically 0.6 to 1.1 eV too narrow, and can close."], "values": {"r²SCAN_gap_without_the_coupling_eV": 1.67, "r²SCAN_gap_with_the_coupling_eV": 1.62, "valence_top_at": "Γ", "conduction_bottom_at": "zone-boundary point k = (0, 1, 0)", "valence_split_off_energy_eV": 0.22, "valence_spin_splitting_meV": 0, "valence_spin_splitting_coefficient_α_eV_Å": 0, "conduction_spin_splitting_meV": 0, "conduction_spin_splitting_coefficient_α_eV_Å": 0}, "structure": {"cell": {"a": 4.171, "b": 13.891, "c": 10.327}, "sites": [["Ag", "4c", 0, 0.4704, 0.25], ["Ba", "4c", 0, 0.7422, 0.25], ["Lu", "4a", 0, 0, 0], ["Se", "8f", 0, 0.363, 0.0449], ["S", "4c", 0, 0.0722, 0.25]], "relaxed_in": "r²SCAN+rVV10", "starting_structure": "a calculated one from the Open Quantum Materials Database"}, "ground_state": {"method": "r²SCAN+rVV10", "program": "dft", "energy_above_hull_meV_per_atom": 3, "magnetic_order": "none"}, "notes_on_the_results": {"notes": ["Without the coupling, the valence edge at Γ has three levels within 162 meV. With it, the second pair of levels there lies 124 meV lower than the first, and the third 306 meV lower. That fits one threefold level which the crystal field has split, with a split-off energy of 215 meV, though the levels' orbitals weren't examined.", "Without the coupling, the conduction edge isn't a threefold level that lies clear of the other bands, so it gets no split-off energy."]}, "run_times": {"this_property": ["r²SCAN single point, 2 runs (12 atoms): 13 s (144 k-points) and 19 s (48 k-points) on 4 vCPUs.", "r²SCAN single point with band energies, 2 runs (12 atoms, 48 k-points): 15 s (bands at 52 k-points) and 21 s (bands at 8 k-points) on 4 vCPUs.", "r²SCAN+SOC single point with band energies (12 atoms, 48 k-points, with a search for the band edges over many further k-points): 12 s on 16 vCPUs (AMD EPYC).", "Together these used 7.7 vCPU-minutes."]}}